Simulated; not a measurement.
{"formula": "Ta4Nb3W", "space_group": "Pmna", "property": "optical response and colour of a metal", "method": {"name": "r²SCAN", "program": "dft", "known_error": "In our tests on 21 metals, its reflectance near 633 nm missed the measured one by 4 percentage points in the median, but by 19 to 28 in copper, TiN and AuAl₂, and in an earlier test by 38 in VN."}, "notes": ["The spectrum is that of independent particles, without local fields or spin–orbit coupling. The free electrons' damping isn't calculated, but taken as 0.1 eV. The transitions between bands are smeared by 0.1 eV, and their lifetimes, which would smooth peaks and dips, are left out.", "A reflectance is a flat surface's at normal incidence, and the colour is that of its mirror reflection in daylight. They and ε are means over polarisations. The film is free-standing and has that mean ε, and the sunlight is AM1.5G. The sphere is far smaller than the wavelength, and a value for a range is a mean over photon energy. The dip is the lowest clear local minimum from 390 to 750 nm, and its place is only rough.", "The lowest plasmon is taken as the first energy at which ε₁ rises through zero with an ε₂ under 2, or under 5 if that zero is sharp. The strongest peak of energy loss can lie far higher. Over 8 eV ε₁ often grazes zero, so the plasmon can be many eV wide, and another zero could have counted. Its energy hasn't been tested against measurement."], "caution": "The crystal's structure or ground state is in some doubt; see the notes after the results.", "structure": {"cell": {"a": 6.556, "b": 6.577, "c": 6.566}, "sites": [["Ta", "2a", 0, 0, 0], ["Ta", "2d", 0, 0.5, 0], ["Ta", "4g", 0.25, 0.2552, 0.25], ["Nb", "2b", 0.5, 0, 0], ["Nb", "4g", 0.25, 0.7463, 0.25], ["W", "2c", 0.5, 0.5, 0]], "relaxed_in": "r²SCAN", "starting_structure": "a calculated one from the Alexandria database"}, "values": {"unscreened_plasma_energy_of_free_electrons_eV": 7.74, "polarisation_of_plasmon_and_onset": "none, as they are those of the mean ε", "lowest_plasmon_eV": 22.48, "interband_onset_eV": null, "reflectance_percent": {"450 nm": 50, "550 nm": 48, "633 nm": 49, "650 nm": 50}, "permittivity_at_633_nm": {"ε1": -0.9, "ε2": 14}, "dip_in_reflectance": {"wavelength_nm": 570, "reflectance_percent": 48}, "interband_ε2": {"0.5 eV": 42, "0.75 eV": 13, "1 eV": 8.1, "1.25 eV": 8.0, "1.5 eV": 9.8, "2 eV": 13, "3 eV": 19, "5 eV": 19}, "plasmonic_quality_−ε1/ε2_at_633_nm": 0.06, "colour_CIELAB": {"L*": 75, "a*": 1, "b*": -2, "C*": 2}, "sunlight_absorbed_by_an_opaque_piece_percent": 33, "daylight_through_a_10_nm_film_percent": 28, "width_of_hyperbolic_range_eV": 0.0, "absorption_of_a_small_sphere_in_water_um2_per_um3": {"400 to 700 nm": 14, "700 to 1350 nm": 5.2}, "mean_interband_ε2_from_800_to_2500_nm": 13}, "ground_state": {"method": "r²SCAN", "program": "dft", "energy_above_hull_meV_per_atom": 25, "magnetic_order": "none"}, "notes_on_the_results": {"notes": ["The free electrons' plasma energy is 7.74 eV (7.8 along a, 7.7 along b and 7.7 along c). The mean ε₁ first rises through zero at 2.02 eV, but with an ε₂ of 14 that is too damped to count as a plasmon. The lowest zero that is sharp, or has little loss, is the plasmon at 22.48 eV.", "Up to 8 eV, the mean ε₂ of the transitions between bands has local peaks of 19 at 3.0 eV and 21 at 5.4 eV. It is already over 1 at 0.3 eV, the lowest energy that is looked at, so no onset is given. A clear window, in which it stays under 1 just above the plasmon, is looked for only where the plasmon lies under 5 eV.", "Between 0.5 and 5 eV, a small sphere of it in water absorbs with its most prominent peak at 4.12 eV, where its cross-section for each volume is 31 μm² per μm³ and ε is 1.2 + 12i for the polarisation that absorbs most. The sphere's plasmon needs ε₁ near −3.5 and a small ε₂.", "From 4.86 eV to 5.18 eV, ε₁ is negative for one polarisation and positive for another, and that is the widest of several such stretches. But to count as hyperbolic it has to be larger in size than ε₂ in both, and no such range is 0.05 eV wide. Within that stretch it comes nearest at 5.00 eV, where ε is 1.4 + 19i along a, −0.68 + 18i along b and 2.2 + 20i along c.", "The remaining notes are on the crystal's structure and ground state.", "Another structure of this formula, one from Alexandria in space group P4/mmm, lies 7 meV per atom below the crystal."]}, "run_times": {"this_property": ["r²SCAN single point with independent-particle optics (16 atoms, 200 k-points, 100-point k-mesh for the optics, 276 bands, k·p interpolation between the k-points): 5.8 min on 4 vCPUs (Intel Xeon)."]}}